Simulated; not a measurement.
{"formula": "Tl2W2O7", "space_group": "P2_1/c", "property": "electric field gradients and quadrupole couplings", "method": {"name": "r²SCAN", "program": "dft", "known_error": "In our tests on 74 crystals, 83 quadrupole couplings of various elements lay typically 10% from the measured ones, and within 25% four times in five, though small ones can be far off."}, "notes": ["The gradients are for atoms at rest. Vzz is the tensor's principal value of largest size. A coupling is the size of eQVzz/h, for the isotope's tabulated quadrupole moment Q (Stone, IAEA, INDC(NDS)-0833, 2021). A site's number counts its element's sites in the structure's order.", "Spin–orbit coupling is left out, which can move the gradients at and beside Tl and W. In our tests it moved some heavy elements' by next to nothing, and Bi's in Bi₂Se₃ by over half.", "We haven't compared a gradient at Tl and W with measurement, so the known error doesn't cover it.", "The remaining notes are on the crystal's structure and ground state.", "The gap in r²SCAN is typically 20 to 30% too narrow, by our tests."], "caution": "Some of these results are doubtful; see the notes after them.", "values": {"sites": {"Tl": {"Vzz_1e21_V_per_m2": 8.7, "asymmetry": 0.62}, "W": {"Vzz_1e21_V_per_m2": -17.6, "asymmetry": 0.94}, "O1": {"Vzz_1e21_V_per_m2": 6.33, "asymmetry": 0.22, "Vzz_axis": "at 14° to its shortest bond (to W)", "isotope": "17O", "quadrupole_coupling_size_MHz": 3.92, "highest_NQR_line_MHz": 1.16}, "O2": {"Vzz_1e21_V_per_m2": -1.4, "asymmetry": 1.0, "isotope": "17O", "quadrupole_coupling_size_MHz": 0.864, "highest_NQR_line_MHz": 0.229}, "O3": {"Vzz_1e21_V_per_m2": -2.16, "asymmetry": 0.76, "Vzz_axis": "at 16° to its shortest bond (to W)", "isotope": "17O", "quadrupole_coupling_size_MHz": 1.34, "highest_NQR_line_MHz": 0.368}, "O4": {"Vzz_1e21_V_per_m2": 3.11, "asymmetry": 0.33, "Vzz_axis": "along a (towards a neighbouring W)", "isotope": "17O", "quadrupole_coupling_size_MHz": 1.93, "highest_NQR_line_MHz": 0.566}}}, "structure": {"cell": {"a": 3.931, "b": 14.335, "c": 6.01, "beta": 90.26}, "sites": [["Tl", "4e", 0.472, 0.1744, 0.1972], ["W", "4e", 0.0566, 0.5629, 0.7807], ["O", "2a", 0, 0, 0], ["O", "4e", 0.003, 0.578, 0.0886], ["O", "4e", 0.005, 0.679, 0.6907], ["O", "4e", 0.4893, 0.0536, 0.7223]], "relaxed_in": "r²SCAN", "starting_structure": "a guess, made by putting other elements into another crystal's structure, and relaxing or resizing it with learned potentials"}, "ground_state": {"method": "r²SCAN", "program": "dft", "energy_above_hull_meV_per_atom": 0, "magnetic_order": "none"}, "notes_on_the_results": {"notes": ["By Löwdin's projections, O1's p orbital along the axis of Vzz holds 1.54 electrons, and the two across it 1.70 each on average; O3's p orbital along the axis of Vzz holds 1.60 electrons, and the two across it 1.58 each on average; O4's p orbital along the axis of Vzz holds 1.57 electrons, and the two across it 1.65 each on average. These counts move charge from anions to cations, so they compare only between sites with like neighbours, and to about 0.03 electron. In our tests an imbalance of under 0.2 electron followed the gradient poorly.", "Where the asymmetry is near 1, Vzz's sign and axis say little."]}, "run_times": {"this_property": ["r²SCAN single point with electric field gradients (22 atoms, 112 k-points): 12 s on 16 vCPUs (Intel Xeon).", "r²SCAN single point (22 atoms, 112 k-points): 21 s on 16 vCPUs (Intel Xeon).", "Together these used 8.8 vCPU-minutes."]}}